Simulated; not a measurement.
{"formula": "BaSn2IF5", "space_group": "Pmma", "property": "lattice thermal conductivity", "of": {"temperature_K": 300}, "method": {"name": "harmonic phonons by finite displacements in r²SCAN+rVV10", "program": "Our DFT code for the forces and phonopy 4.13 for the interpolation, with our own scripts for the force constants and sums", "known_error": "In our tests of r²SCAN, 11 of 136 crystals with a measured structure had an imaginary mode, and in 7 crystals whose lowest mode was at 20i to 73i cm⁻¹, VASP's lay within 9 cm⁻¹ of it."}, "notes": ["Wavevectors q are in the reciprocal axes of the conventional cell.", "The values leave out spin–orbit coupling.", "The remaining notes are on the crystal's structure and ground state.", "The gap of a halide in r²SCAN+rVV10 is typically 25 to 35% too narrow, by our tests.", "With spin–orbit coupling a gap in r²SCAN+rVV10 is usually too narrow, so it needn't be nearer the real one than the gap without."], "structure": {"cell": {"a": 9.159, "b": 4.236, "c": 9.229}, "sites": [["Ba", "2e", 0.25, 0, 0.031], ["Sn", "4j", 0.0383, 0.5, 0.7042], ["I", "2e", 0.25, 0, 0.4277], ["F", "2f", 0.25, 0.5, 0.8353], ["F", "4i", 0.0588, 0, 0.8077], ["F", "4j", 0.0974, 0.5, 0.1161]], "relaxed_in": "r²SCAN+rVV10", "starting_structure": "a calculated one from the Open Quantum Materials Database"}, "values": {"conductivity_W_per_m_K": null}, "ground_state": {"method": "r²SCAN+rVV10", "program": "our DFT code", "energy_above_hull_meV_per_atom": 0, "magnetic_order": "none"}, "notes_on_the_results": {"notes": ["No conductivity was calculated, since the Boltzmann equation needs every phonon to be real.", "There are imaginary modes at 6 of the 8 wavevectors that were calculated. The lowest calculated mode is 36i cm⁻¹ at q = (1/2, 0, 0). It has 91% of its kinetic energy on Sn, and moves the atoms mostly along b. Sn moves furthest. So the crystal would distort at 0 K, unless zero-point motion prevents it. Heat can make such a structure stable, which harmonic phonons can't show."]}, "run_times": {"this_property": ["Our DFT code, r²SCAN+rVV10 single point (18 atoms, 48 k-points): 23 s on 4 vCPUs (AMD EPYC).", "Our DFT code, r²SCAN+rVV10 single point, 75 runs: from 10 s (18 atoms, 48 k-points) to 30 s (36 atoms, 24 k-points) on 16 vCPUs (AMD EPYC), summing to 24 min.", "Our DFT code, r²SCAN DFPT permittivity and Born charges with their ground state (18 atoms, 40 k-points, further k-points of its own for the field's response): 49 s on 16 vCPUs (AMD EPYC).", "phonopy, phonon spectrum and thermal properties from given force constants (18 atoms): 3 s on 4 vCPUs (AMD EPYC).", "phonopy, phonon density of states from given force constants (18 atoms): 2 s on 4 vCPUs (AMD EPYC).", "Together these used 6.6 vCPU-hours."]}}